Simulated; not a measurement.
{"formula": "Cu3POSe3", "space_group": "Cm", "property": "surface energy and band edges", "of": {"face": "(1 1 -1)", "terminations": ["Cu, with Se at 0.32 Å beneath it as cut", "O, with Cu at 0.10 Å beneath it as cut"]}, "method": {"name": "r²SCAN on a slab", "program": "dft"}, "notes": ["The cut breaks 6.3 Cu–Se (2.32 to 2.41 Å) and 3.2 Cu–O (2.19 Å) bonds per nm², besides 3.2 Cu–Cu (2.80 Å) contacts, for the two new faces together.", "The slab's two sides differ, so its energy and stress are their means, and any pair of numbers is in the order of the terminations.", "The slab is bare and stoichiometric. A learned potential (PET-OMat) chose its cut.", "The remaining notes are on the crystal's structure and ground state.", "r²SCAN binds monovalent Cu in oxides too weakly against divalent Cu and the metal, by about 0.1 eV for each Cu atom in our test against measurement. So it makes Cu₂O unstable against CuO and Cu, though the real one is stable.", "r²SCAN puts Cu's and Ag's filled d levels too high, so such a compound's gap is typically 0.6 to 1.1 eV too narrow, and can close."], "caution": "Some of these results are doubtful; see the notes after them.", "values": {"mean_surface_energy_J_per_m2": null, "ionisation_energy_eV": null, "electron_affinity_eV": null}, "structure": {"cell": {"a": 8.215, "b": 7.454, "c": 6.353, "beta": 129.07}, "sites": [["Cu", "2a", 0, 0, 0], ["Cu", "4b", 0.1694, 0.282, 0.5932], ["P", "2a", 0.6441, 0, 0.1264], ["O", "2a", 0.5835, 0, 0.31], ["Se", "2a", 0.9981, 0, 0.364], ["Se", "4b", 0.0346, 0.264, 0.8372]], "relaxed_in": "r²SCAN", "starting_structure": "a calculated one from the Open Quantum Materials Database", "slab": {"atoms": 40, "thickness_A": 23.9, "surface_cell": {"a": 5.55, "b": 6.18, "gamma": 113.1}}}, "ground_state": {"method": "r²SCAN", "program": "dft", "energy_above_hull_meV_per_atom": 122, "magnetic_order": "none"}, "notes_on_the_results": {"notes": ["As cut, the slab seems to have an electric field inside, from a polar cut or from charge that passes between its sides, and it wasn't relaxed. Another termination of this face needn't have one. Such a field tilts a slab's levels, and makes its energy depend on its thickness. So its figures are unreliable, and none is given as a value."], "on_the_method": {"known_error": "None applies, since it gives no value."}}, "run_times": {"this_property": ["The learned potential PET-OMat, first guess at the structure, which DFT may not use (8 atoms): 9 s on 4 vCPUs (AMD EPYC).", "The learned potential PET-OMat, screening and relaxations of candidate slabs, 4 runs (at most 128 atoms): from 59 s (1 face) to 5.1 min (12 faces) on 16 vCPUs, summing to 8.7 min.", "r²SCAN single point, 21 runs: from 18 s (16 atoms, 105 k-points) to 6.0 min (80 atoms, 54 k-points, cell with vacuum) on 16 vCPUs, summing to 37 min.", "r²SCAN single point, 8 runs: from 23 s (8 atoms, 252 k-points) to 5.9 min (8 atoms, 1,260 k-points) on 4 vCPUs, summing to 15 min.", "r²SCAN relaxation in a fixed cell (24 atoms, 16 k-points, cell with vacuum, 6 steps): 65 s on 4 vCPUs (AMD EPYC 9R45).", "r²SCAN relaxation in a fixed cell, 9 runs (cell with vacuum): from 28 s (24 atoms, 16 k-points, 6 steps) to 5.7 min (80 atoms, 24 k-points, 7 steps) on 16 vCPUs, summing to 17 min.", "r²SCAN single point with band energies, 2 runs (40 atoms, cell with vacuum): 76 s (25 k-points, bands at 20 k-points) and 2.2 min (36 k-points, bands at 38 k-points) on 16 vCPUs (AMD EPYC).", "r²SCAN single point with band energies, 2 runs (8 atoms, bands at 1 k-point): 16 s (5×5×5 k-mesh) and 18 s (128 k-points) on 4 vCPUs (AMD EPYC).", "HSE06 single point with band energies (8 atoms, 5×5×5 k-mesh, bands at 2 k-points): 39 s on 16 vCPUs (AMD EPYC).", "HSE06 single point, 3 runs (cell with vacuum): from 56 s (24 atoms, 9 k-points) to 8.6 min (48 atoms, 12 k-points) on 16 vCPUs (AMD EPYC), summing to 12 min.", "Together these used 22 vCPU-hours.", "These runs were for 6 cuts of its faces together."]}}